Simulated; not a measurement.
{"formula": "BaNb2Xe5F22", "space_group": "Fmmm", "property": "band gap", "method": {"name": "HSE06, without phonons or spin–orbit coupling, but for the values that name the coupling", "program": "dft", "known_error": "We have no test on such crystals, and in our tests on other compounds of early transition metals HSE06 was usually wider than the measured gap, mostly an edge of absorption, by 0.4 to 1.0 eV."}, "notes": ["The change that spin–orbit coupling makes to the gap is from HSE06 made self-consistent with it.", "Coordinates of k are in the reciprocal axes of the conventional cell."], "structure": {"cell": {"a": 12.28, "b": 13.81, "c": 13.705}, "sites": [["Ba", "4a", 0, 0, 0], ["Nb", "8d", 0.25, 0, 0.25], ["Xe", "4b", 0, 0, 0.5], ["Xe", "8c", 0, 0.25, 0.25], ["Xe", "8e", 0.25, 0.25, 0], ["F", "8h", 0, 0.3547, 0], ["F", "16m", 0, 0.1786, 0.1216], ["F", "16n", 0.1234, 0, 0.1683], ["F", "16o", 0.185, 0.1161, 0], ["F", "32p", 0.1845, 0.0973, 0.3283]], "relaxed_in": "r²SCAN", "starting_structure": "a calculated one from the Materials Project"}, "values": {"band_gap_eV": 4.71, "gap_type": "indirect", "valence_top_at": "Γ", "conduction_bottom_at": "zone-boundary point k = (0, 1, 0)", "least_direct_gap_eV": 4.93, "least_direct_gap_at": "zone-boundary point k = (0, 0, 1)", "band_gap_with_spin_orbit_eV": 4.59, "least_direct_gap_with_spin_orbit_eV": 4.72}, "ground_state": {"method": "r²SCAN", "program": "dft", "energy_above_hull_meV_per_atom": 0, "band_gap_eV": 3.42, "band_gap_with_spin_orbit_eV": 3.33, "magnetic_order": "none"}, "run_times": {"this_property": ["HSE06 single point with band energies (30 atoms, 2×2×2 k-mesh, bands at 2 k-points): 31 s on 16 vCPUs (AMD EPYC).", "HSE06 single point (30 atoms, 2×2×2 k-mesh): 14 s on 16 vCPUs (AMD EPYC).", "HSE06+SOC single point (30 atoms, 2×2×2 k-mesh): 49 s on 32 vCPUs (AMD EPYC).", "Together these used 38 vCPU-minutes."]}}